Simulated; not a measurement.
{"formula": "CaIn2O4", "space_group": "Pnma", "property": "elastic stiffness", "method": {"name": "r²SCAN, from the stresses under strains of about 1% with the atoms relaxed, at 0 K", "program": "dft", "known_error": "In our tests of r²SCAN on semiconductors and insulators without moments, the bulk modulus was typically 6% from the measured one (167 crystals), and the shear modulus 4%, mostly too high (57)."}, "notes": ["The constants are the independent ones, in Voigt's notation, with x along a and y in the plane of a and b.", "The first three moduli are a polycrystal's, as Hill's means of Reuss's and Voigt's bounds, and they give the sound speeds and the Debye temperature. The hydrostatic bulk modulus is a single crystal's, in the limit of zero pressure. The minimum conductivity is Cahill's estimate of what vibrations alone would carry in the same solid fully disordered, at high temperature, and isn't the crystal's.", "An elastically stable crystal can still have unstable vibrations.", "The remaining notes are on the crystal's structure and ground state.", "The gap in r²SCAN is typically 20 to 30% too narrow, by our tests."], "structure": {"cell": {"a": 9.659, "b": 3.22, "c": 11.322}, "sites": [["Ca", "4c", 0.2446, 0.25, 0.1522], ["In", "4c", 0.0692, 0.25, 0.3867], ["In", "4c", 0.0837, 0.25, 0.8943], ["O", "4c", 0.0874, 0.25, 0.5747], ["O", "4c", 0.2935, 0.25, 0.8226], ["O", "4c", 0.3742, 0.25, 0.5267], ["O", "4c", 0.4738, 0.25, 0.2827]], "relaxed_in": "r²SCAN", "starting_structure": "a calculated one from the Open Quantum Materials Database"}, "values": {"bulk_modulus_GPa": 150, "shear_modulus_GPa": 70.5, "young_modulus_GPa": 183, "poisson_ratio": 0.3, "elastically_stable": true, "elastic_constants_GPa": {"C11": 213, "C12": 88.8, "C13": 103, "C22": 302, "C23": 97.1, "C33": 269, "C44": 70.0, "C55": 66.4, "C66": 57.3}, "density_g_per_cm3": 6.3, "hydrostatic_bulk_modulus_GPa": 148, "bulk_modulus_bounds_GPa": [148, 151], "shear_modulus_bounds_GPa": [69.3, 71.7], "universal_anisotropy_index": 0.19, "bulk_over_shear_modulus": 2.13, "young_moduli_along_x_y_z_GPa": [163, 251, 208], "linear_compressibilities_along_x_y_z_per_TPa": [3.02, 1.81, 1.9], "longitudinal_sound_speed_km_per_s": 6.22, "transverse_sound_speed_km_per_s": 3.35, "mean_sound_speed_km_per_s": 3.74, "debye_temperature_K": 478, "minimum_lattice_thermal_conductivity_W_per_m_K": 1.3}, "ground_state": {"method": "r²SCAN", "program": "dft", "energy_above_hull_meV_per_atom": 0, "magnetic_order": "none"}, "run_times": {"this_property": ["r²SCAN relaxation in a fixed cell for the elastic constants, 7 runs (28 atoms, 81 k-points): from 10 s (1 step) to 38 s (5 steps) on 16 vCPUs (AMD EPYC), summing to 3.1 min."]}}